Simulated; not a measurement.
{"formula": "Rb2Pu(PO4)2", "space_group": "P-3", "property": "band gap", "method": {"name": "HSE06, without phonons or spin–orbit coupling", "program": "dft", "known_error": "We have no test on such magnets, and in our tests on four magnetic dioxides of actinides HSE06 missed the measured gap by 0.3 eV on average."}, "notes": ["The least direct gap is taken within one spin.", "Spin–orbit coupling, which is left out, splits a partly filled f shell, and may change this gap markedly.", "The remaining notes are on the crystal's structure and ground state.", "A partly filled 5f shell has several states in r²SCAN, and a calculation can end in one that is up to 0.1 eV per atom above the lowest, with another gap and another ranking of the magnetic orders.", "r²SCAN puts the filled 5f levels of plutonium too high and the empty ones too low, so the real gap may be much wider than r²SCAN's, as it was by 1.5 to 2 eV in our tests of three dioxides.", "r²SCAN can choose the wrong magnetic order, or give one to a crystal that really has none."], "caution": "The crystal's structure or ground state is in some doubt; see the notes after the results.", "values": {"band_gap_eV": 3.29, "gap_type": "indirect, but nearly direct", "valence_top_at": "L", "conduction_bottom_at": "A", "least_direct_gap_eV": 3.32, "least_direct_gap_at": "A", "band_gap_with_spin_orbit_eV": null}, "structure": {"cell": {"a": 5.267, "c": 9.676}, "sites": [["Rb", "2d", "1/3", "2/3", 0.3565], ["Pu", "1a", 0, 0, 0], ["P", "2d", "1/3", "2/3", 0.8043], ["O", "2d", "1/3", "2/3", 0.6478], ["O", "6g", 0.0807, 0.3722, 0.8606]], "relaxed_in": "r²SCAN", "starting_structure": "a guess, made by putting other elements into another crystal's structure, and relaxing or resizing it with learned potentials"}, "ground_state": {"method": "r²SCAN", "program": "dft", "energy_above_hull_meV_per_atom": 0, "band_gap_eV": 1.4, "band_gap_with_spin_orbit_eV": 1.48, "magnetic_order": "ferromagnetic", "kind_of_order_is_decided_in_this_method": false}, "notes_on_the_results": {"notes": ["Both edges belong to the majority spin.", "HSE06 with spin–orbit coupling isn't set up here for magnets. The change that the coupling makes in r²SCAN would leave a gap of 3.37 eV, but what it does to this partly filled shell there needn't hold in HSE06.", "The remaining notes are on the crystal's structure and ground state.", "The ground state's moments on plutonium are the spins alone, without the orbital moments that spin–orbit coupling brings. The real moments on plutonium, and their order, may be quite different, or they may vanish.", "The magnetic order is undecided, since the lowest states are too close to rank with confidence."]}, "run_times": {"this_property": ["HSE06 single point with band energies, 2 runs (13 atoms, 36 k-points, bands at 4 k-points, spin-polarised): 3.3 to 3.6 min each on 16 vCPUs (Intel Xeon).", "PBEsol+U single point, 2 runs (13 atoms, 12 k-points, spin-polarised): 6 to 8 s each on 4 vCPUs (AMD EPYC).", "PBEsol+U search for the lowest filling of the orbitals (13 atoms, 12 k-points, spin-polarised, light settings): 1.7 min on 4 vCPUs (AMD EPYC).", "Together these used 2.0 vCPU-hours."]}}